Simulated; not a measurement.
{"formula": "Bi4Te3S3", "space_group": "R3m", "property": "Seebeck coefficient against doping and temperature", "of": {"carriers": "holes"}, "method": {"name": "Boltzmann equation at a constant relaxation time, on r²SCAN's bands with spin–orbit coupling and without rVV10", "program": "The DFT code and BoltzTraP2 26.3.1", "known_error": "In our tests on six undoped semimetals at 300 K, it had the wrong sign in four, and missed the measured coefficients by 9 to 177 μV/K. In later tests with the DFT code on ScAs and WSi₂, whose bands overlap by over 1 eV, it had the right signs, and missed their small coefficients by up to 7 μV/K. In our tests on 18 doped crystals with gaps under 1 eV in r²SCAN, it missed 76 measured coefficients by 24 μV/K in the median, and nine in ten by under 100. Our checks add no k-points between the lines that a note describes, so a value can occasionally be off by several times what they show, above all where many bands cross near an edge, as in a supercell."}, "notes": ["Each mass is that of one parabolic band with as many holes and the same conductivity or Seebeck coefficient. Those are of the holes alone, and count the undoped crystal's own among them.", "The values without an axis are for grains of all orientations side by side.", "While one sign of carrier conducts, the coefficient depends on how the relaxation time changes with energy, and not on its length. The second set of values has scattering in proportion to the density of states, which in doped crystals missed measurements by more, nearly always falling short, and sometimes had the wrong sign.", "Doping only moves the Fermi level in the static crystal's bands, which is crude at 10²¹ per cm³. Phonon drag and polarons are left out, and whether the crystal can be so doped or so heated isn't calculated.", "The remaining notes are on the crystal's structure and ground state.", "Without spin–orbit coupling, the gap in r²SCAN+rVV10 of a compound of Pb, Bi or Po can be far wider than the real one, as it is in PbTe and Bi₂Te₃.", "With spin–orbit coupling a gap in r²SCAN+rVV10 is usually too narrow, so it needn't be nearer the real one than the gap without."], "caution": "Some of these results are doubtful; see the notes after them.", "structure": {"cell": {"a": 4.197, "c": 59.633}, "sites": [["Bi", "3a", 0, 0, 0], ["Bi", "3a", 0, 0, 0.1013], ["Bi", "3a", 0, 0, 0.4937], ["Bi", "3a", 0, 0, 0.6072], ["Te", "3a", 0, 0, 0.1907], ["Te", "3a", 0, 0, 0.4046], ["Te", "3a", 0, 0, 0.9103], ["S", "3a", 0, 0, 0.3038], ["S", "3a", 0, 0, 0.689], ["S", "3a", 0, 0, 0.7979]], "relaxed_in": "r²SCAN+rVV10", "starting_structure": "a calculated one from the Materials Project"}, "values": {"net_doping_per_cm3": [1e+18, 1e+19, 1e+20, 1e+21], "seebeck_coefficient_microvolt_per_K": {"300 K": [28, 121, 90, 39], "600 K": [13, 35, 126, 82], "900 K": [-3, 7, 94, 118]}, "seebeck_coefficient_with_scattering_by_density_of_states_microvolt_per_K": {"300 K": [-70, -16, 51, -15], "600 K": [-88, -81, -4, -3], "900 K": [-102, -101, -79, 0]}, "seebeck_coefficient_by_axis_microvolt_per_K": {"a": {"300 K": [29, 126, 90, 44], "600 K": [4, 26, 121, 85], "900 K": [-15, -5, 83, 118]}, "c": {"300 K": [21, 87, 80, 19], "600 K": [124, 134, 173, 62], "900 K": [186, 190, 203, 113]}}, "conductivity_over_relaxation_time_1e18_per_ohm_m_s": {"300 K": [0.77, 0.91, 3.8, 15], "600 K": [2.0, 2.0, 3.3, 14], "900 K": [3.4, 3.4, 3.8, 14]}, "conductivity_over_relaxation_time_by_axis_1e18_per_ohm_m_s": {"a": {"300 K": [1.0, 1.2, 5.3, 18], "600 K": [2.8, 2.8, 4.5, 18], "900 K": [4.8, 4.7, 5.2, 18]}, "c": {"300 K": [0.26, 0.3, 0.86, 8.0], "600 K": [0.45, 0.48, 0.94, 6.3], "900 K": [0.61, 0.64, 1.0, 5.5]}}, "undoped_seebeck_coefficient_microvolt_per_K": {"300 K": 15, "600 K": 10, "900 K": -5}, "undoped_seebeck_coefficient_with_scattering_by_density_of_states_microvolt_per_K": {"300 K": -74, "600 K": -88, "900 K": -102}, "undoped_seebeck_coefficient_by_axis_microvolt_per_K": {"a": {"300 K": 15, "600 K": 1, "900 K": -17}, "c": {"300 K": 13, "600 K": 123, "900 K": 186}}, "undoped_conductivity_over_relaxation_time_1e18_per_ohm_m_s": {"300 K": 0.77, "600 K": 2.0, "900 K": 3.4}, "undoped_conductivity_over_relaxation_time_by_axis_1e18_per_ohm_m_s": {"a": {"300 K": 1.0, "600 K": 2.8, "900 K": 4.8}, "c": {"300 K": 0.26, "600 K": 0.45, "900 K": 0.6}}, "undoped_carriers_of_each_sign_per_cm3": {"300 K": 5.9e+18, "600 K": 2.6e+19, "900 K": 5.4e+19}, "fermi_level_below_the_valence_band_top_eV": {"300 K": [-0.03, -0.01, 0.06, 0.25], "600 K": [-0.06, -0.05, 0.03, 0.24], "900 K": [-0.09, -0.08, -0.02, 0.21]}, "conductivity_mass_in_electron_masses": {"300 K": [0.5, 0.52, 0.74, 1.9], "600 K": [0.87, 0.88, 1.0, 2.0], "900 K": [1.3, 1.3, 1.3, 2.0]}, "seebeck_mass_in_electron_masses": {"300 K": [0.77, 0.77, 0.7, 1.3], "600 K": [0.82, 0.82, 0.83, 1.4], "900 K": [1.0, 1.0, 1.0, 1.5]}, "highest_power_factor_over_relaxation_time_1e10_W_per_m_K2_s": {"300 K": 3.9, "600 K": 9.6, "900 K": 19}, "doping_at_that_power_factor_per_cm3": {"300 K": 5e+19, "600 K": 1e+21, "900 K": 1e+21}, "seebeck_coefficient_at_that_power_factor_microvolt_per_K": {"300 K": 131, "600 K": 82, "900 K": 118}, "with_a_coefficient_of_at_least_100_microvolt_per_K": {"highest_power_factor_over_relaxation_time_1e10_W_per_m_K2_s": {"600 K": 7.9}, "doping_at_that_power_factor_per_cm3": {"600 K": 4e+20}, "seebeck_coefficient_at_that_power_factor_microvolt_per_K": {"600 K": 100}}, "gap_of_these_bands_eV": 0.04}, "ground_state": {"method": "r²SCAN+rVV10", "program": "dft", "energy_above_hull_meV_per_atom": 14, "magnetic_order": "none"}, "notes_on_the_results": {"notes": ["The undoped crystal's own electrons and holes change the coefficient by 10 μV/K or more up to 10¹⁹ per cm³ at 300 K, up to 10²⁰ at 600 K and up to 10²⁰ at 900 K, and the second set's often at heavier doping and lower temperature too. Those values, of which some even have their sign reversed, hang on the gap, and on giving electrons and holes the same relaxation time. r²SCAN usually makes a gap too narrow. HSE06 gives these bands a gap of 0.03 eV.", "The bands have a gap of 0.04 eV, against a gap of 0.56 eV without spin–orbit coupling. A narrow gap or an overlap can change much with the method, and these results with it.", "The sums count the calculated bands' states within 1.2 eV of the band edges, with BoltzTraP2's limit on the Fermi function's argument (fd._FD_XMAX) set to 60. For the second set, our script finds the mean squared velocity at each energy in bins of 0.005 meV, on up to eight randomly shifted k-meshes.", "BoltzTraP2 interpolated the bands from 643 k-points that symmetry leaves distinct, and misses further points near the edges by about 2 meV. The crystal's lattice planes lie up to 19.9 Å apart, so each k-point near a band edge was put on a line of 16 across the zone, at right angles to those planes. As a check, the sums were repeated with lines of half as many, and with a Fourier series that is smoother from one line to the next, and on a coarser mesh of the interpolated bands, each time with other random shifts. That changes the given tables of Seebeck coefficients and conductivities by 5% or less, with a coefficient's size taken as at least 86 μV/K and at most 500.", "The undoped values hang on the gap, and the coefficient above all on the assumption that electrons and holes have the same relaxation time. At 300 and 600 K the two sets disagree even in its sign, so the bands alone don't settle it.", "The highest power factor is sought among the dopings of 10¹⁷ to 10²¹ per cm³ that give the coefficient the carriers' own sign, and leave the Fermi level within 0.5 eV of the gap. At 600 and 900 K it is still rising at one of those limits. At 600 K its coefficient is under 100 μV/K in size, so the carriers' own conduction of heat would leave a poor thermoelectric."]}, "run_times": {"this_property": ["r²SCAN single point, 2 runs (10 atoms): 12 s (49 k-points) and 20 s (169 k-points) on 4 vCPUs (AMD EPYC).", "r²SCAN single point with band energies, 3 runs (10 atoms, 100 k-points): from 13 s (bands at 7 k-points) to 35 s (bands at 55 k-points) on 4 vCPUs (AMD EPYC), summing to 70 s.", "r²SCAN+SOC single point with band energies, 7 runs (10 atoms, 100 k-points): from 19 s (bands at 8 k-points) to 3.9 min (bands at 187 k-points) on 16 vCPUs, summing to 10 min.", "BoltzTraP2, band interpolation and Boltzmann transport, 4 runs (10 atoms, 20 bands): from 59 s to 2.0 min (both of those: 643 irreducible k-points) on 4 vCPUs, summing to 5.7 min.", "Together these used 3.2 vCPU-hours."]}}